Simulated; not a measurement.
{"formula": "Sc3Zr3In", "space_group": "P6_3/m", "property": "electric field gradients and quadrupole couplings", "method": {"name": "r²SCAN", "program": "dft", "known_error": "In our tests on 74 crystals, none a known magnet or with a U, 83 quadrupole couplings lay typically 10% from the measured ones, but small ones can be far off, and in four salts with nearly degenerate d orbitals Fe's Mössbauer splittings were mostly 1.6 to 3 times too large."}, "notes": ["The gradients are for atoms at rest. Vzz is the tensor's principal value of largest size. A coupling is the size of eQVzz/h, for the isotope's tabulated quadrupole moment Q (Stone, IAEA, INDC(NDS)-0833, 2021).", "Spin–orbit coupling is left out, which can move the gradients at and beside In. In our tests it moved some heavy elements' by next to nothing, and Bi's in Bi₂Se₃ by over half."], "caution": "Some of these results are doubtful; see the notes after them.", "structure": {"cell": {"a": 8.59, "c": 5.148}, "sites": [["Sc", "6h", 0.4733, 0.0984, 0.25], ["Zr", "6h", 0.0624, 0.8264, 0.25], ["In", "2c", "1/3", "2/3", 0.25]], "relaxed_in": "r²SCAN", "starting_structure": "a calculated one from the Alexandria database"}, "values": {"sites": {"Sc": {"Vzz_1e21_V_per_m2": -2.28, "asymmetry": 0.0, "isotope": "45Sc", "quadrupole_coupling_size_MHz": 12.1, "highest_NQR_line_MHz": 2.6}, "Zr": {"Vzz_1e21_V_per_m2": -3.41, "asymmetry": 0.11, "isotope": "91Zr", "quadrupole_coupling_size_MHz": 14.5, "highest_NQR_line_MHz": 4.34}, "In": {"Vzz_1e21_V_per_m2": 1.88, "asymmetry": 0.07, "Vzz_axis": "along c", "isotope": "115In", "quadrupole_coupling_size_MHz": 35.1, "highest_NQR_line_MHz": 5.85}}}, "ground_state": {"method": "r²SCAN", "program": "dft", "energy_above_hull_meV_per_atom": 83, "magnetic_order": "antiferromagnetic", "kind_of_order_is_decided_in_this_method": false}, "notes_on_the_results": {"notes": ["By Löwdin's projections, In's p orbital along the axis of Vzz holds 0.98 electrons, and the two across it 0.97 each on average. These counts move charge from anions to cations, so they compare only between sites with like neighbours, and to about 0.03 electron. In our tests an imbalance of under 0.2 electron followed the gradient poorly.", "At Sc and Zr, a coarser mesh of k-points may change the gradient by up to a quarter, or by 0.04 × 10²¹ V/m² where it is small.", "The gradients are those of the magnetic state, whose order, uneven filling of the orbitals or slight distortion can give a site a gradient or an asymmetry that the structure's symmetry forbids. Where it makes a site's atoms differ, the largest is given. Vzz runs from −2.28 to −2.19 at Sc and from −3.41 to −3.27 at Zr. An NQR line leaves out the hyperfine field of that order, which would split it.", "The remaining notes are on the crystal's structure and ground state.", "The magnetic order is undecided, since the lowest states are too close to rank with confidence. DFT often gives a metal weak moments that the real one lacks, so this one's may not be real."]}, "run_times": {"this_property": ["r²SCAN single point with electric field gradients, 2 runs (28 atoms, spin-polarised): 2.9 min (80 k-points) and 6.2 min (150 k-points) on 16 vCPUs (AMD EPYC).", "r²SCAN single point (28 atoms, 180 k-points, spin-polarised): 7.1 min on 16 vCPUs (AMD EPYC).", "Together these used 4.3 vCPU-hours."]}}